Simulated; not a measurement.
{"material": "amorphous Al₂SiO₅", "defect": "Cl in place of O", "method": "These results are calculated by density functional theory, in the hybrid HSE06 unless a key names another functional. The film is modelled by 6 periodic cells, with no surface, which were chosen from 8 for a low energy, a wide gap and few dangling bonds. First the learned potential PET-MAD-S 1.6 quenched them from the melt at about 70 K/ps, with springs to keep hot anions from pairing. r²SCAN then aged each by keeping whichever of over 100 local disturbances lowered it, and r²SCAN+rVV10 relaxed it to zero stress. Plain r²SCAN then relaxed its atoms once more. Each site is a random O atom of a cell. The film only relaxes about the defect, and isn't melted or annealed with it, so an impurity that was there during growth may be bonded otherwise. Our plane-wave PAW DFT code relaxed each charge at fixed volume and spin, first in r²SCAN (500 eV) from distorted starts and from the neighbouring charges' structures, and then in HSE06 (450 eV) from the best of those, at the k-point (¼, ¼, ¼), with Γ too for the band edges. Spin–orbit coupling and zero-point motion are left out. Charged cells have Kumagai and Oba's correction, and vertical levels that of Gake et al., both in our own code, with the film's dielectric constants from perturbation theory in r²SCAN, at Γ in one to three of its cells.", "known_error": "In our tests, mostly on vacancies, H and main-group guests in oxides and nitrides, a site's thermodynamic level in HSE06 moved by 0.05 eV in VASP at the same structures (root mean square), by 0.2 in a cell four times as large, and by 0.2 with 60% more starts, which moved a mean of six sites by 0.1. Most hardly moved, and a few by 1 eV or more. Those starts moved HSE06's vertical levels by 0.4 eV, and formation energies in both HSE06 and r²SCAN by 0.2, apart from two sites in Si₃N₄. Where we compared them, HSE06's gaps of such cells lay from about 1.5 eV under measured ones (SiO₂ and AlN) to about 1 over (Nb₂O₅), so whether a level near an edge is in a real film's gap isn't settled.", "check_against_measurements": "In HSE06, eleven vertical levels in amorphous oxides were 0.9 eV from measured absorption, photoemission and detrapping energies (root mean square), which misses our bar of 0.6, though an absorption also has the attraction that these leave out. The error in a change was 1.2 eV, against 2.1 for predicting none. HSE06's thermodynamic levels in two silicate glasses failed against redox potentials in melts: under 80% of pairs were in order, and changes were worse than predicting none. A melt compensates each charge and these cells don't, and the errors follow the defect's charge, by about 1 eV for each unit.", "warnings": ["Some of these results are doubtful; see the notes after them."], "definitions": "A level is the Fermi level at which two relaxed charges are equal in energy, whatever barrier lies between them. A vertical level keeps the atoms of its first charge, and has no attraction between electron and hole. Each method's edges are its own highest filled and lowest empty levels of the same cell with nothing added. They can be tail states, and they and the film's own traps can lie on the miscoordinated atoms that a fast quench leaves. U is the level at which a charge gains an electron less that at which it loses one. It is given only at sites where every carrier is on or beside the defect, so its mean needn't be the difference of the mean levels. A carrier counts as spread if under about half of it lies in a sphere of 15 atoms' volume. So small a cell can't hold a shallow, hydrogen-like state. A state with no unpaired electron is spin-restricted. Each method has its own state of each charge, which is the lowest that it found, except that one with a spread carrier has to be 0.7 eV lower to count, and one with a carrier trapped elsewhere 0.5 eV. Charges that weren't tried can be lower, as the film itself can trap further carriers. A bond is any contact within 0.45 Å of the covalent radii's sum that no third atom bridges at over 80°. Formation energies have the Fermi level at the method's own valence edge, and exchange atoms with Cl₂ molecules and O₂ molecules. They leave out what the glass itself gained, where undoing the defect shows a gain. An atom's spin or share is that in its Voronoi cell.", "charges_tried": ["+1", "0", "−1"], "site": "4 of 6", "place_angstrom": [3.73, 9.89, 2.17], "bonds_of_the_O_that_was_there_in_r2scan": "Si at 1.59, Si at 1.62 Å", "the_host_cells_atoms_by_number_of_bonds_in_r2scan": {"Al": {"4": 18, "5": 10}, "O": {"2": 32, "3": 38}, "Si": {"4": 14}}, "structure_before_relaxing_made_from_the_r2scan_host": {"lattice_angstrom": [[10.926, -0.213, -0.21], [-0.213, 11.129, -0.059], [-0.21, -0.06, 11.373]], "positions_angstrom": {"Al1": [10.0, 1.47, 10.23], "Al2": [3.69, 10.87, 7.32], "Al3": [9.95, 1.62, 2.02], "Al4": [9.82, 5.96, 1.42], "Al5": [5.88, 5.99, 9.34], "Al6": [1.77, 3.12, 2.97], "Al7": [2.98, 7.51, 5.76], "Al8": [1.18, 3.18, 8.48], "Al9": [6.6, 6.09, 1.2], "Al10": [0.77, 9.32, 4.86], "Al11": [3.62, 2.87, 5.67], "Al12": [2.98, 0.71, 4.6], "Al13": [1.22, 1.07, 0.78], "Al14": [10.4, 7.32, 9.22], "Al15": [5.35, 3.77, 0.96], "Al16": [4.93, 5.33, 3.99], "Al17": [-0.33, 4.64, 10.4], "Al18": [6.81, 1.08, 1.18], "Al19": [8.68, 5.69, 7.91], "Al20": [7.74, 8.17, 2.34], "Al21": [1.74, 6.27, 3.67], "Al22": [2.37, 0.58, 9.77], "Al23": [8.44, 3.48, 0.31], "Al24": [7.26, 8.4, 8.08], "Al25": [7.61, 3.24, 8.7], "Al26": [5.52, 8.25, 11.41], "Al27": [3.51, 3.66, 9.93], "Al28": [5.66, 2.2, 3.63], "O29": [5.34, 9.38, 4.23], "O30": [8.39, 2.62, 10.13], "O31": [2.82, 9.08, 6.75], "O32": [9.15, 1.38, 6.06], "O33": [2.52, 2.31, 9.28], "O34": [1.54, 7.72, 4.74], "O35": [0.38, 2.98, 6.96], "O36": [2.25, 2.08, 1.72], "O37": [2.45, 2.41, 4.42], "O38": [8.39, 6.2, 6.28], "O39": [10.24, 5.56, 8.85], "O40": [7.21, 1.9, 4.26], "O41": [5.42, 5.12, 2.27], "O42": [2.62, 6.77, 0.73], "O43": [5.22, 10.34, 6.67], "O44": [9.47, 3.7, 5.05], "O45": [3.12, 6.6, 7.2], "O46": [8.81, 3.63, 7.47], "O47": [6.91, 8.36, 6.22], "O48": [1.99, 10.75, 8.23], "O49": [2.98, 0.13, 0.08], "O50": [5.92, 7.44, 8.49], "O51": [1.88, 10.49, 4.3], "O52": [1.28, 4.69, 0.01], "O53": [6.09, 6.08, 5.01], "O54": [2.08, 4.69, 8.91], "O55": [3.59, 1.15, 6.25], "O56": [0.25, 9.55, 6.5], "O57": [8.29, 6.78, 1.36], "O58": [5.67, 6.51, 10.99], "O59": [0.54, 6.9, 2.2], "O60": [9.47, 4.91, 2.76], "O61": [1.68, 9.13, 0.89], "O62": [0.85, 8.37, 8.78], "O63": [3.99, 8.98, 11.11], "O64": [0.04, 0.26, 2.01], "O65": [6.2, 10.88, 2.12], "O66": [6.89, 9.19, 10.92], "O67": [9.0, 0.02, 10.45], "O68": [-0.01, 2.99, 3.23], "O69": [4.34, 0.44, 9.05], "O70": [3.47, 6.31, 4.38], "O71": [5.65, 2.29, 1.85], "O72": [9.34, 0.54, 3.49], "O73": [4.63, 0.71, 3.82], "O74": [8.29, 2.04, 1.42], "O75": [6.45, 0.58, 10.73], "O76": [9.64, 4.75, 0.12], "O77": [10.66, 2.08, 0.48], "O78": [7.29, 4.99, 8.88], "O79": [7.94, 7.64, 3.97], "O80": [6.95, 4.37, 0.49], "O81": [-0.22, 7.35, 11.19], "O82": [8.76, 7.52, 8.55], "O83": [-0.18, 3.1, 9.56], "O84": [0.68, 0.74, 10.4], "O85": [4.88, 2.62, 10.56], "O86": [8.56, 9.61, 1.85], "O87": [3.31, 4.0, 6.83], "O88": [7.45, 10.6, 5.13], "O89": [3.81, 4.4, 0.23], "O90": [4.84, 3.52, 4.49], "O91": [6.32, 2.11, 8.43], "O92": [10.36, 9.16, 3.6], "O93": [4.47, 4.92, 8.95], "O94": [2.35, 4.79, 2.47], "O95": [0.8, 5.05, 4.48], "O96": [7.27, 10.08, 8.53], "O97": [6.11, 7.85, 1.74], "Si98": [10.36, 4.15, 3.81], "Si99": [7.41, 10.44, 10.08], "Si100": [6.18, 9.73, 5.6], "Si101": [4.96, 10.42, 3.03], "Si102": [5.49, 1.43, 9.61], "Si103": [7.39, 6.96, 5.29], "Si104": [1.37, 9.35, 7.61], "Si105": [8.31, 0.87, 4.78], "Si106": [9.75, 2.86, 6.38], "Si107": [3.23, 5.19, 7.86], "Si108": [9.76, 10.24, 2.66], "Si109": [2.5, 5.15, 0.87], "Si110": [3.16, 9.81, 0.66], "Si111": [1.21, 7.61, 0.85], "Cl112": [3.73, 9.89, 2.17]}}, "gap_in_hse06_ev": 5.76, "gap_in_r2scan_ev": 4.61, "levels": [{"charges": "+1/0", "above_valence_edge_in_hse06_ev": 4.38, "below_conduction_edge_in_hse06_ev": 1.38, "above_valence_edge_in_r2scan_ev": 3.38, "notes_on_hse06": ["Here a carrier lies mainly on the film's atoms beyond the defect's first neighbours at charge 0, in a trap that the film has anyway or that the defect made."]}, {"charges": "0/−1", "above_valence_edge_in_hse06_ev": 2.55, "below_conduction_edge_in_hse06_ev": 3.21, "above_valence_edge_in_r2scan_ev": 1.76, "notes_on_hse06": ["Here a carrier lies mainly on the film's atoms beyond the defect's first neighbours at charge 0, in a trap that the film has anyway or that the defect made."]}, {"charges": "+1/−1", "above_valence_edge_in_hse06_ev": 3.47, "below_conduction_edge_in_hse06_ev": 2.29, "above_valence_edge_in_r2scan_ev": 2.57}], "vertical_levels": [{"from_charge": "−1", "to_charge": "0", "above_valence_edge_in_hse06_ev": 0.42, "below_conduction_edge_in_hse06_ev": 5.34}], "states_in_hse06": [{"charge": "+1", "unpaired_electrons": 0, "lowest_of_the_charges_tried_at_fermi_levels": "below 3.47 eV", "formation_energy_in_hse06_ev": 1.6, "formation_energy_in_r2scan_ev": 2.43, "correction_included_in_hse06_ev": 0.37, "bonds_of_the_added_Cl": "Si at 2.08, Si at 2.21 Å", "unpaired_electrons_tried_in_either_method": [0], "starts": {"HSE06": 1, "r²SCAN": 10}, "largest_force_ev_per_angstrom": 0.039, "relaxed_positions_of_atoms_that_moved_over_0.15_angstrom": {"Al13": [1.06, 1.16, 0.85], "Al26": [5.65, 8.19, 11.35], "O29": [5.58, 9.44, 4.24], "O49": [3.19, 0.08, -0.04], "O61": [1.64, 9.07, 0.48], "O63": [4.08, 8.84, 10.98], "O65": [6.0, 10.84, 1.92], "O86": [8.45, 9.66, 1.96], "O88": [7.57, 10.61, 5.34], "Si110": [3.12, 9.69, 0.26], "Cl112": [3.46, 9.35, 2.42]}}, {"charge": "0", "unpaired_electrons": 1, "carriers": "some trapped elsewhere in the film", "formation_energy_in_hse06_ev": 5.99, "formation_energy_in_r2scan_ev": 5.81, "bonds_of_the_added_Cl": "Si at 2.06 Å", "atoms_with_most_spin": [{"atom": "Si110", "spin": 0.53, "from_the_added_atom_angstrom": 2.9, "bonds": "O at 1.59, O at 1.61, O at 1.66 Å"}], "other_minima": [{"uncorrected_energy_over_this_in_hse06_ev": 0.11, "unpaired_electrons": 1}, {"uncorrected_energy_over_this_in_hse06_ev": 0.52, "unpaired_electrons": 1, "carriers": "on or beside the defect"}, {"uncorrected_energy_over_this_in_hse06_ev": 0.66, "unpaired_electrons": 1}], "unpaired_electrons_tried_in_either_method": [1], "starts": {"HSE06": 4, "r²SCAN": 16}, "largest_force_ev_per_angstrom": 0.03, "relaxed_positions_of_atoms_that_moved_over_0.15_angstrom": {"Al3": [9.81, 1.57, 2.01], "Al4": [9.89, 6.03, 1.29], "Al6": [1.65, 3.23, 3.05], "Al13": [1.08, 1.16, 0.8], "Al18": [6.65, 1.09, 1.02], "O29": [6.16, 9.77, 4.05], "O32": [9.31, 1.65, 5.92], "O35": [0.43, 3.27, 6.94], "O36": [2.07, 2.13, 1.79], "O40": [7.13, 1.72, 4.28], "O43": [5.1, 10.24, 6.43], "O44": [9.49, 4.04, 5.06], "O51": [1.68, 10.54, 4.36], "O60": [9.54, 4.98, 2.64], "O65": [5.84, 10.8, 1.73], "O67": [8.97, 0.01, 10.29], "O68": [-0.2, 2.92, 3.26], "O69": [4.38, 0.4, 8.87], "O70": [3.43, 6.19, 4.46], "O73": [4.54, 0.6, 3.72], "O74": [8.16, 1.98, 1.38], "O77": [10.5, 2.11, 0.47], "O79": [8.0, 7.5, 4.0], "O88": [7.71, 10.77, 5.71], "O95": [0.91, 4.81, 4.24], "Si100": [6.41, 9.84, 5.66], "Si102": [5.49, 1.39, 9.45], "Si106": [9.8, 3.12, 6.35], "Si110": [3.2, 9.97, 0.65], "Cl112": [3.75, 8.76, 3.28]}}, {"charge": "−1", "unpaired_electrons": 0, "carriers": "on or beside the defect", "lowest_of_the_charges_tried_at_fermi_levels": "above 3.47 eV", "formation_energy_in_hse06_ev": 8.54, "formation_energy_in_r2scan_ev": 7.57, "correction_included_in_hse06_ev": 0.14, "bonds_of_the_added_Cl": "Al at 2.27 Å", "shortest_new_or_shortened_unbridged_contacts_between_the_films_cations": ["Si101–Si110 at 2.44 Å"], "other_minima": [{"uncorrected_energy_over_this_in_hse06_ev": 0.28, "unpaired_electrons": 0}], "unpaired_electrons_tried_in_either_method": [0, 2], "starts": {"HSE06": 2, "r²SCAN": 28}, "largest_force_ev_per_angstrom": 0.009, "relaxed_positions_of_atoms_that_moved_over_0.15_angstrom": {"Al6": [1.7, 3.3, 3.06], "Al7": [2.86, 7.33, 5.92], "Al21": [1.93, 6.31, 3.61], "O29": [5.34, 9.53, 4.06], "O32": [9.14, 1.5, 5.96], "O34": [1.45, 7.57, 4.87], "O36": [2.16, 2.17, 1.84], "O42": [2.48, 6.71, 0.3], "O44": [9.62, 3.91, 5.12], "O45": [2.97, 6.56, 7.44], "O51": [1.98, 10.39, 4.24], "O52": [1.25, 4.51, 0.07], "O54": [2.08, 4.57, 9.01], "O61": [1.8, 9.17, 1.0], "O63": [4.08, 9.09, 11.3], "O65": [6.07, 10.91, 1.96], "O67": [9.02, -0.01, 10.29], "O70": [3.4, 5.98, 4.8], "O73": [4.5, 0.73, 3.67], "O81": [-0.26, 7.51, 11.22], "O94": [2.52, 4.87, 2.37], "O95": [0.97, 4.88, 4.17], "Si101": [4.76, 10.44, 2.8], "Si110": [3.29, 9.91, 0.92], "Cl112": [3.51, 7.68, 2.74]}}], "notes_on_the_results": {"warnings": ["HSE06 often shares a hole between two O in silica, as at five of our six sites of Al there, where spin resonance finds it on one."]}}